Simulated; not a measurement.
{"formula": "FeClF6", "space_group": "P2_1", "property": "Bader charges", "method": {"name": "r²SCAN+U+rVV10 (U = 2.5 eV on Fe), with Bader's analysis of the density", "program": "our DFT code", "known_error": "In our tests on over 100 crystals, our DFT code's and VASP's mean charges of an element differed by 0.01 e in the median, and by about 0.3 e at most, in perchlorates, where our DFT code's match a calculation with all the electrons."}, "notes": ["Sites are numbered by element in the order of the structure's list, and are given only where an element's atoms differ by 0.05 e or more.", "A Bader charge is not an oxidation state: in a salt it's usually smaller, and in an alloy it also counts how the atoms share the space.", "Our own script averages the atoms' charges, and gives any maximum of the density on a bond between two like atoms of a non-metal or metalloid to those atoms.", "The remaining notes are on the crystal's structure and ground state.", "In our tests on five chlorides and bromides, the gap in r²SCAN with a U was up to 1.5 eV too narrow. We have tested no fluoride, whose gap may be several eV too narrow.", "r²SCAN+U+rVV10 can choose the wrong magnetic order, or give one to a crystal that really has none."], "caution": "The crystal's structure or ground state is in some doubt; see the notes after the results.", "structure": {"cell": {"a": 4.764, "b": 4.624, "c": 10.783, "beta": 106.25}, "sites": [["Fe", "2a", 0.208, 0, 0.4314], ["Cl", "2a", -0.0628, 0.4432, 0.1747], ["F", "2a", -0.0601, 0.7844, 0.2964], ["F", "2a", -0.0745, 0.1753, 0.0727], ["F", "2a", 0.1022, 0.7638, 0.56], ["F", "2a", 0.3466, 0.101, 0.9251], ["F", "2a", 0.2861, 0.2368, 0.2961], ["F", "2a", 0.475, 0.2375, 0.5607]], "relaxed_in": "r²SCAN+U+rVV10 (U = 2.5 eV on Fe)", "starting_structure": "a guess, made by putting other elements into another crystal's structure, and relaxing or resizing it with learned potentials"}, "values": {"mean_charges_e": {"Fe": 2.16, "Cl": 1.36, "F": -0.59}, "charges_of_unlike_sites_e": {"F1": -0.63, "F2": -0.41, "F3": -0.73, "F4": -0.4, "F5": -0.62, "F6": -0.73}, "mean_basin_volumes_Å3": {"Fe": 7.2, "Cl": 15.5, "F": 14.1}}, "ground_state": {"method": "r²SCAN+U+rVV10", "program": "our DFT code", "energy_above_hull_meV_per_atom": 30, "magnetic_order": "antiferromagnetic"}, "notes_on_the_results": {"notes": ["The basins leave out 6% of the cell, where the density is under 0.001 electrons per bohr³.", "The remaining notes are on the crystal's structure and ground state.", "The crystal's relaxation moved far from the starting structure."]}, "run_times": {"this_property": ["Our DFT code, r²SCAN+U+rVV10 single point with Bader charges (16 atoms, 168 k-points, spin-polarised): 1.8 min on 16 vCPUs (Intel Xeon)."]}}